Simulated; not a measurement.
{"formula": "Cu3PSe4", "space_group": "Pmn2_1", "property": "Bader charges", "method": {"name": "r²SCAN, with Bader's analysis of the density", "program": "our DFT code", "known_error": "In our tests on over 100 crystals, our DFT code's and VASP's mean charges of an element differed by 0.01 e in the median, and by about 0.3 e at most, in perchlorates, where our DFT code's match a calculation with all the electrons."}, "notes": ["A Bader charge is not an oxidation state: in a salt it's usually smaller, and in an alloy it also counts how the atoms share the space.", "Our own script averages the atoms' charges, and gives any maximum of the density on a bond between two like atoms of a non-metal or metalloid to those atoms.", "The remaining notes are on the crystal's structure and ground state.", "r²SCAN puts Cu's and Ag's filled d levels too high, so such a compound's gap is typically 0.6 to 1.1 eV too narrow, and can close."], "values": {"mean_charges_e": {"Cu": 0.44, "P": 0.44, "Se": -0.44}, "mean_basin_volumes_Å3": {"Cu": 14.9, "P": 16.2, "Se": 25.6}}, "structure": {"cell": {"a": 7.675, "b": 6.667, "c": 6.377}, "sites": [["Cu", "2a", 0, 0.1538, 0], ["Cu", "4b", 0.2465, 0.3242, 0.4897], ["P", "2a", 0, 0.8275, 0.4989], ["Se", "2a", 0, 0.1453, 0.6231], ["Se", "2a", 0, 0.8214, 0.1424], ["Se", "4b", 0.2427, 0.6639, 0.6168]], "relaxed_in": "r²SCAN", "starting_structure": "a measured one from the Crystallography Open Database"}, "ground_state": {"method": "r²SCAN", "program": "our DFT code", "energy_above_hull_meV_per_atom": 0, "magnetic_order": "none"}, "run_times": {"this_property": ["Our DFT code, r²SCAN single point with Bader charges (16 atoms, 120 k-points): 63 s on 4 vCPUs (Intel Xeon)."]}}